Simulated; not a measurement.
{"formula": "MgIn3Ga4", "space_group": "C2/m", "property": "electric field gradients and quadrupole couplings", "method": {"name": "r²SCAN", "program": "dft", "known_error": "In our tests on 74 crystals, 83 quadrupole couplings of various elements lay typically 10% from the measured ones, and within 25% four times in five, though small ones can be far off."}, "notes": ["The gradients are for atoms at rest. Vzz is the tensor's principal value of largest size. A coupling is the size of eQVzz/h, for the isotope's tabulated quadrupole moment Q (Stone, IAEA, INDC(NDS)-0833, 2021). A site's number counts its element's sites in the structure's order.", "Spin–orbit coupling is left out, which can move the gradients at and beside In. In our tests it moved some heavy elements' by next to nothing, and Bi's in Bi₂Se₃ by over half.", "At Mg, In1 and In2, a coarser mesh of k-points may change the gradient by up to a quarter, or by 0.04 × 10²¹ V/m² where it is small."], "structure": {"cell": {"a": 21.342, "b": 3.069, "c": 5.66, "beta": 108}, "sites": [["Mg", "2a", 0, 0, 0], ["In", "2d", 0, 0.5, 0.5], ["In", "4i", 0.3422, 0, 0.1967], ["Ga", "4i", 0.2158, 0, 0.2881], ["Ga", "4i", 0.3892, 0, 0.7323]], "relaxed_in": "r²SCAN", "starting_structure": "a calculated one from the Alexandria database"}, "values": {"sites": {"Mg": {"Vzz_1e21_V_per_m2": 1.34, "asymmetry": 0.23, "isotope": "25Mg", "quadrupole_coupling_size_MHz": 6.44, "highest_NQR_line_MHz": 1.91}, "In1": {"Vzz_1e21_V_per_m2": 6.86, "asymmetry": 0.51, "isotope": "115In", "quadrupole_coupling_size_MHz": 128, "highest_NQR_line_MHz": 20.9}, "In2": {"Vzz_1e21_V_per_m2": 4.73, "asymmetry": 0.33, "isotope": "115In", "quadrupole_coupling_size_MHz": 88.3, "highest_NQR_line_MHz": 14.6}, "Ga1": {"Vzz_1e21_V_per_m2": -3.93, "asymmetry": 0.13, "Vzz_axis": "at 35° to its shortest bond (to Ga)", "isotope": "69Ga", "quadrupole_coupling_size_MHz": 16.2, "highest_NQR_line_MHz": 8.14}, "Ga2": {"Vzz_1e21_V_per_m2": -4.15, "asymmetry": 0.36, "Vzz_axis": "at 42° to its shortest bond (to Ga)", "isotope": "69Ga", "quadrupole_coupling_size_MHz": 17.1, "highest_NQR_line_MHz": 8.75}}}, "ground_state": {"method": "r²SCAN", "program": "dft", "energy_above_hull_meV_per_atom": 105, "magnetic_order": "none"}, "notes_on_the_results": {"notes": ["By Löwdin's projections, Ga1's p orbital along the axis of Vzz holds 0.66 electrons, and the two across it 0.59 each on average; Ga2's p orbital along the axis of Vzz holds 0.86 electrons, and the two across it 0.67 each on average. These counts move charge from anions to cations, so they compare only between sites with like neighbours, and to about 0.03 electron. In our tests an imbalance of under 0.2 electron followed the gradient poorly."]}, "run_times": {"this_property": ["r²SCAN single point with electric field gradients, 2 runs (8 atoms): 24 s (1,375 k-points) and 50 s (2,592 k-points) on 16 vCPUs (Intel Xeon).", "r²SCAN single point (8 atoms, 560 k-points): 9 s on 16 vCPUs (AMD EPYC).", "Together these used 22 vCPU-minutes."]}}